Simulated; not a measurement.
{"material": "perovskite SrTiO₃ with 1 Ba for Sr in 4 formula units, as a (001) film clamped to the lattice of LaNiO₃", "wanted": "its permittivity, soft modes and gap, as a capacitor's dielectric", "series": ["perovskite SrTiO₃ with n times 1 Ba for Sr, with its cations in a quasi-random order, as a (001) film clamped to the lattice of LaNiO₃: the share changes", "perovskite SrTiO₃ with 1 Ba for Sr in 4 formula units, as a (001) film clamped to the lattice of an electrode: the electrode changes", "perovskite SrTiO₃ with n times 1 Ba for Sr, in the lowest arrangement found, as a (001) film clamped to the lattice of LaNiO₃: the share changes"], "method": "Plane-wave PAW DFT in VASP 6.6.1 (a patched build, r10), at 0 K and without spin, in a neutral periodic cell, Sr₃BaTi₄O₁₂. It has a cutoff of 600 eV, mostly the GW potentials, a correction for Pulay stress, and 16 k-points, moved a quarter of a step off Γ. The learned potential PET-MAD searched for distortions from 33 shaken starts, and PBEsol relaxed its lowest 2 minima and went on from the lowest. Each functional relaxed the atoms and the lattice itself, and went on downhill wherever a vibration at Γ was unstable, alone or with a strain, whose stiffness was taken from the learned potential. So only distortions with this cell's period were tried. The film is a bulk cell with no surfaces, which can stretch and shear out of its plane. Its strain is counted from the stress-free cell's lattice in the same functional, made cubic at its own volume, and is positive in tension. The electrode gives only its lattice, which is relaxed in that functional without spin. The misfit is between the two crystals' lattices, each averaged to its ideal phase's symmetry. Force constants are by central differences: along all 57 directions in PBEsol, and along the soft and polar ones (12 in r²SCAN+rVV10 and 14 in the LDA) in the others, with PBEsol's between the rest. Optical permittivities and Born charges are by perturbation theory, which VASP doesn't have for meta-GGAs. So each permittivity that is labelled r²SCAN+rVV10 has that functional's structure and forces, but PBEsol's optical part and Born charges on that structure. For fields of 1 MV/cm, the atoms are relaxed at fixed strain under the field's forces on their zero-field Born charges, with the symmetry that the field leaves. Gaps are on a finer mesh through Γ. A hybrid's is for the r²SCAN+rVV10 structure, as PBEsol's gap there plus the hybrid's change from it on a coarse mesh. The dielectric-dependent hybrid is PBE0 with its share of exact exchange set to 1 over PBEsol's mean optical permittivity there.", "definitions": "Permittivities are relative and at fixed strain, for one domain with classical ions at 0 K, and have no part from moving walls, hopping defects or carriers. a, b and c are the conventional axes of the ideal perovskite structure, as this cell deforms them. Where it shears them, values along a, b and c are along the three perpendicular directions that lie nearest to them. A mean is a third of the trace. A numerical range is for every force constant being 0.1 eV/Å² stiffer or softer, and a permittivity is given as over a value where a direction that carries a dipole is too flat to resolve. The permittivity between two fields is the change in electric displacement over the change in field, each applied to the relaxed cell. An axis's soft mode is the lowest transverse vibration that gives at least a tenth of the ions' permittivity along it, or else the one that gives most. Where several give about a tenth, a slight change in the forces can change which that is. Even with no strain, a film's plane can split equal vibrations, and so their share. A negative frequency is an imaginary one. A polar distortion is one that allows a polarisation which the ions on their ideal sites wouldn't, and may be only a dopant's off-centring. Shifts are from the nearest ideal sites, less the anions' mean shift. Their polarisation has no part from the electrons, and includes that of the atoms that move around a dopant or vacancy, which isn't ferroelectricity. Space groups hold within 0.012 Å, and coordinations are Hoppe's effective ones. A cell's framework is the bonds of the cations on Ti's sites, up to 1.3 times each one's mean length. The cell counts as its phase while it keeps most of the ideal framework's bonds, gains few others, and keeps roughly its shape, so it may be tilted, distorted, or rebuilt around a dopant.", "known_errors": ["Against measurements, where the first method is judged by marks that were set beforehand. In these checks alone, a cell with any polar distortion counts as having a 1/ε of 0, since none of the measured crystals is ferroelectric.", "1/ε of titanates and KTaO₃ at room temperature, in r²SCAN+rVV10, PBEsol and the LDA: 5 values are off by a mean 46%, 61% and 32%, or with signs −43%, −61% and −12% (mark 20%). That misses. Scored again afterwards, with each polar cell's own permittivity: 5 values are off by a mean 36%, 42% and 32%, or with signs −33%, −41% and −12%.", "1/ε of rutile, titanates and BaZrO₃ under 50 K, in r²SCAN+rVV10, PBEsol and the LDA: 6 values are off by a mean 32%, 49% and 31%, or with signs −27%, −49% and −2.7% (mark 20%). That misses.", "1/ε between undoped oxides or their axes, in r²SCAN+rVV10, PBEsol and the LDA: 20 changes are off by 23%, 24% and 26% of their mean size (mark 50%); the sign is right in 20, 20 and 20 of 20 (mark 80%). That passes. Scored again afterwards, with each polar cell's own permittivity: 20 changes are off by 24%, 26% and 26% of their mean size; the sign is right in 20, 19 and 20 of 20.", "1/ε with doping or alloying, in rutile, perovskites and MgO, where Al in rutile has only a sign, in r²SCAN+rVV10, PBEsol and the LDA: 7 changes are off by 132%, 122% and 136% of their mean size (mark 50%); the sign is right in 8, 5 and 7 of 10 (mark 80%). That misses. Scored again afterwards, with each polar cell's own permittivity: 7 changes are off by 62%, 72% and 63% of their mean size; the sign is right in 8, 6 and 7 of 10.", "Whether a crystal, alloy or strained film is ferroelectric when cold, in r²SCAN+rVV10, PBEsol and the LDA: it's right in 17, 15 and 17 of 19 (mark 80%). That passes.", "Anatase's soft mode under strain, with no measurement on strained rutile, in r²SCAN+rVV10, PBEsol and the LDA: 3 changes are off by 113%, 121% and 62% of their mean size (mark 50%); the sign is right in 3, 3 and 3 of 3 (mark 100%). That misses.", "SrTiO₃'s permittivity between ±1 MV/cm at room temperature, from a fit that is probably extrapolated, and which of two directions in rutile a field lowers more, in r²SCAN+rVV10, PBEsol and the LDA: 1 value is off by 39%, 54% and 17%, or with signs 39%, 54% and 17% (mark 30%); the sign is right in 1, 1 and 1 of 1 (mark 100%). That misses.", "Undoped oxides' soft modes at room temperature, in r²SCAN+rVV10, PBEsol and the LDA: 11 values are off by a mean 17%, 27% and 15%, or with signs −14%, −27% and −9% (mark 15%). That misses.", "Lattice constants from rutile to RuO₂, IrO₂ and SnO₂, in r²SCAN+rVV10, PBEsol and the LDA: 6 changes are off by 10%, 17% and 16% of their mean size (mark 20%); the sign is right in 6, 6 and 6 of 6 (mark 100%). That passes.", "Undoped oxides' lattice constants at room temperature, in r²SCAN+rVV10, PBEsol and the LDA: 12 values are off by a mean 0.2%, 0.3% and 1.2%, or with signs −0.2%, −0.3% and −1.2% (mark 0.5%). That passes.", "Undoped oxides' optical permittivity, which for the first method is PBEsol's on its structure, in r²SCAN+rVV10, PBEsol and the LDA: 7 values are off by a mean 15%, 16% and 15%, or with signs 15%, 16% and 15% (mark 10%). That misses.", "Undoped oxides' gaps, mostly optical ones, in HSE06, the dielectric-dependent hybrid, r²SCAN+rVV10, PBEsol and the LDA: 18 values are off by a mean 8%, 6%, 29%, 42% and 40%, or with signs −2.6%, 3.0%, −29%, −42% and −40% (mark 10%); 11 changes are off by 38%, 20%, 38%, 48% and 43% of their mean size (mark 50%); the sign is right in 10, 11, 10, 9 and 10 of 11 (mark 80%). That passes.", "Undoped SrTiO₃ is slightly ferroelectric here in r²SCAN+rVV10 and PBEsol, but not in the LDA, so a change that undoes this can raise its permittivity. The real crystal isn't polar even when cold, because of its ions' quantum motion, which is left out here.", "A ferroelectric cell's permittivity is that of one frozen domain. So a dopant or strain that makes it more polar can lower it here, and yet raise it at room temperature, by bringing the Curie point nearer. No such permittivity has a check against measurements.", "A finer k-mesh moved a soft mode's force constant by up to 0.1 eV/Å² in rutile, anatase and SrTiO₃, which is about 3% of a permittivity of 100, and 30% of one of 1,000. Equivalent axes can differ by as much. Four cases were repeated whole on finer meshes, which moved their gaps by under 1%.", "In the first 63 repeats in Quantum ESPRESSO, with other potentials, PBEsol's 1/ε differed by a median 3%. Soft crystals differed more: KTaO₃'s permittivity was about 330 here and 2,500 there, and BaO's 109 and 75.", "A doped cell is one arrangement, and not an average over them. So the arrangement, and the cell's shape, can decide the sign of a change, and of a trend with the share.", "The learned potential slightly favours polar forms. Of the first 135 cells that were searched again from another seed, two ended lower, by 1 and 4 meV per formula unit. "], "doubts": ["Some of these results are doubtful; see the notes after them."], "static_permittivity_normal_to_the_film": {"r²SCAN+rVV10": 34.5, "PBEsol": 34.7, "LDA": 37.1}, "static_permittivity_along_a_b_c": {"r²SCAN+rVV10": [75.1, 63.3, 34.5], "PBEsol": [88.8, 70.0, 34.7], "LDA": [71.6, 61.9, 37.1]}, "mean_static_permittivity": {"r²SCAN+rVV10": 57.6, "PBEsol": 64.5, "LDA": 56.9}, "optical_permittivity_along_a_b_c": {"PBEsol on the r²SCAN+rVV10 structure": [6.12, 6.18, 5.33], "PBEsol": [6.11, 6.18, 5.33], "LDA": [6.23, 6.3, 5.55]}, "normal to the film": {"static_permittivity's_numerical_range": {"r²SCAN+rVV10": [32.4, 37.7], "PBEsol": [33.0, 36.9], "LDA": [36.1, 38.3]}, "permittivity_between_fields_of_±1_MV_per_cm": {"r²SCAN+rVV10": 34.5, "PBEsol": 35.1, "LDA": 37.4}, "polarisation_gained_in_each_field_uC_per_cm2": {"r²SCAN+rVV10": [2.97, 2.96], "PBEsol": [3.06, 2.97], "LDA": [3.11, 3.34]}, "energy_stored_in_each_field_J_per_cm3": {"r²SCAN+rVV10": [1.46, 1.5], "PBEsol": [1.55, 1.49], "LDA": [1.54, 1.69]}}, "soft_mode_along_a_b_c_per_cm": {"r²SCAN+rVV10": [84, 173, 77], "PBEsol": [76, 167, 88], "LDA": [99, 186, 114]}, "its_share_of_the_ions'_permittivity": {"r²SCAN+rVV10": [0.22, 0.13, 0.37], "PBEsol": [0.3, 0.1, 0.37], "LDA": [0.2, 0.12, 0.15]}, "the_cell's_lowest_and_highest_optical_vibration_per_cm": {"PBEsol": [76, 847]}, "gap_eV": {"r²SCAN+rVV10": 2.47, "PBEsol": 2.1, "LDA": 2.13, "HSE06": 3.61, "dielectric-dependent hybrid": 3.62}, "dielectric-dependent_hybrid's_share_of_exact_exchange": 0.17, "space_group": {"r²SCAN+rVV10": "Cmm2, with a polar distortion", "PBEsol": "Cmm2, with a polar distortion", "LDA": "Cmm2, with a polar distortion"}, "a_b_c_A": {"r²SCAN+rVV10": [3.806, 3.806, 4.083], "PBEsol": [3.796, 3.796, 4.084], "LDA": [3.759, 3.759, 4.023]}, "angles_deg": {"r²SCAN+rVV10": [90.0, 90.0, 90.0], "PBEsol": [90.0, 90.0, 90.0], "LDA": [90.0, 90.0, 90.0]}, "volume_per_formula_unit_A3": {"r²SCAN+rVV10": 59.14, "PBEsol": 58.84, "LDA": 56.84}, "mean_polar_shift_of_Ti_along_a_b_c_A": {"r²SCAN+rVV10": [0.0, 0.0, 0.185], "PBEsol": [0.0, 0.0, 0.189], "LDA": [0.0, 0.0, 0.154]}, "polarisation_of_the_ions'_shifts_by_formal_charges_uC_per_cm2": {"r²SCAN+rVV10": 27.4, "PBEsol": 27.8, "LDA": 22.8}, "mean_angle_at_the_anions_that_join_octahedra_deg": {"r²SCAN+rVV10": 170.6, "PBEsol": 169.3, "LDA": 168.9}, "as_a_film": {"normal_along_a_b_c": [0.0, 0.0, 1.0], "electrode's_a_A": {"r²SCAN+rVV10": [3.806], "PBEsol": [3.796], "LDA": [3.759]}, "strain_of_a_that_sets_the_plane_percent": {"r²SCAN+rVV10": [-3.02], "PBEsol": [-3.12], "LDA": [-3.11]}, "mean_stress_in_the_plane_GPa": {"r²SCAN+rVV10": -9.6, "PBEsol": -8.9, "LDA": -10.4}, "energy_over_the_stress-free_cell_meV_per_formula_unit": {"r²SCAN+rVV10": 108.7, "PBEsol": 102.2, "LDA": 120.0}}, "what_explains_them_in_r²SCAN+rVV10": {"by_element": {"Ba": {"mean_bond_A": 2.758, "shortest_bond_A": 2.669, "coordination": 11.4, "largest_shift_A": 0.11, "mean_PBEsol_born_charge_along_a_b_c_e": [2.76, 2.73, 2.85]}, "Sr": {"mean_bond_A": 2.717, "shortest_bond_A": 2.557, "coordination": 11.2, "largest_shift_A": 0.15, "mean_PBEsol_born_charge_along_a_b_c_e": [2.53, 2.54, 2.67]}, "Ti": {"mean_bond_A": 1.913, "shortest_bond_A": 1.831, "coordination": 5.4, "largest_shift_A": 0.22, "mean_PBEsol_born_charge_along_a_b_c_e": [7.03, 7.16, 5.27]}, "O": {"largest_shift_A": 0.17, "mean_PBEsol_born_charge_along_a_b_c_e": [-3.21, -3.25, -2.66]}}, "framework's_bonds": {"ideal": 24, "lost": 0, "new": 0}, "valence_edge": {"over_the_mean_potential_at_the_oxygen_cores_eV": 122.31, "elements'_shares": {"O": 0.98}}, "conduction_edge": {"over_the_mean_potential_at_the_oxygen_cores_eV": 124.78, "elements'_shares": {"Ti": 0.95}}}, "changes": {"from": "perovskite SrTiO₃ with 1 Ba for Sr in 4 formula units, as a (001) film at 0% biaxial strain", "1000 over the static permittivity normal to the film": {"r²SCAN+rVV10": 25.0, "PBEsol": 24.0, "LDA": 25.1, "methods_agree_on_the_sign": "yes"}, "1000 over the mean static permittivity": {"r²SCAN+rVV10": 12.8, "PBEsol": 10.2, "LDA": 15.4, "methods_agree_on_the_sign": "yes"}, "the permittivity between fields of ±1 MV/cm normal to the film": {"r²SCAN+rVV10": -218.5, "PBEsol": -231.9, "LDA": -198.6, "methods_agree_on_the_sign": "yes"}, "the gap, in eV": {"r²SCAN+rVV10": 0.07, "PBEsol": 0.07, "LDA": 0.23, "HSE06": 0.1, "dielectric-dependent hybrid": 0.17, "methods_agree_on_the_sign": "yes"}}, "r²SCAN+rVV10_structure": {"cell_A": [[3.806, 3.806, 0.0], [3.806, -3.806, 0.0], [0.0, 0.0, -8.167]], "fractional_positions": {"Ba": "0.0000 0.0000 0.4947", "Sr": "0.0000 0.0000 0.9907; 0.5000 0.5000 0.4894; 0.5000 0.5000 0.9906", "Ti": "0.0000 0.5000 0.7388; 0.0000 0.5000 0.2315; 0.5000 0.0000 0.7388; 0.5000 0.0000 0.2315", "O": "0.0000 0.5000 0.5116; 0.0000 0.5000 0.0073; 0.2705 0.2705 0.7593; 0.5000 0.0000 0.5116; 0.2317 0.2317 0.2495; 0.5000 0.0000 0.0073; 0.2317 0.7683 0.7641; 0.2725 0.7275 0.2552; 0.7683 0.2317 0.7641; 0.7295 0.7295 0.7593; 0.7275 0.2725 0.2552; 0.7683 0.7683 0.2495"}}, "notes_on_the_results": {"doubts": ["The dopants have one of several orientations to the film, the same at every strain. In the stress-free cell, PBEsol's permittivity is 383 normal to this plane, and 145 to 383 over the planes that are equivalent without dopants or distortions.", "In r²SCAN+rVV10, PBEsol and the LDA the cell is polar, so its permittivity may be a frozen ferroelectric's, and far from that at room temperature."]}, "run_times": ["a search with the learned potential PET-MAD, 3 runs (20 atoms): 78 to 127 s each on 16 vCPUs (AMD EPYC, Intel Xeon).", "PBEsol relaxation in VASP, 6 runs (20 atoms): 264 to 2,521 s each on 16 vCPUs (AMD EPYC, Intel Xeon).", "PBEsol forces on displaced atoms in VASP, 7 runs (20 atoms): 679 to 1,272 s each on 16 vCPUs (AMD EPYC, Intel Xeon).", "r²SCAN+rVV10 relaxation in VASP, 5 runs (20 atoms): 937 to 6,905 s each on 16 vCPUs (AMD EPYC, Intel Xeon).", "PBEsol permittivity and Born charges by perturbation theory in VASP, 3 runs (20 atoms): 687 to 1,253 s each on 16 vCPUs (AMD EPYC, Intel Xeon).", "r²SCAN+rVV10 forces on displaced atoms in VASP, 7 runs (20 atoms): 503 to 795 s each on 16 vCPUs (AMD EPYC, Intel Xeon).", "r²SCAN+rVV10 relaxation under constant forces in VASP, 2 runs (20 atoms): 653 to 954 s each on 16 vCPUs (AMD EPYC, Intel Xeon).", "r²SCAN+rVV10 levels on a fine mesh in VASP (20 atoms): 288 s on 16 vCPUs (Intel Xeon).", "PBEsol relaxation under constant forces in VASP, 2 runs (20 atoms): 169 to 265 s each on 16 vCPUs (AMD EPYC, Intel Xeon).", "PBEsol levels on a fine mesh in VASP, 3 runs (20 atoms): 182 to 212 s each on 16 vCPUs (AMD EPYC).", "LDA relaxation in VASP, 3 runs (20 atoms): 255 to 3,350 s each on 16 vCPUs (AMD EPYC, Intel Xeon).", "LDA forces on displaced atoms in VASP, 3 runs (20 atoms): 163 to 668 s each on 16 vCPUs (AMD EPYC, Intel Xeon).", "LDA permittivity and Born charges by perturbation theory in VASP (20 atoms): 775 s on 16 vCPUs (AMD EPYC).", "LDA relaxation under constant forces in VASP, 2 runs (20 atoms): 159 to 193 s each on 16 vCPUs (AMD EPYC).", "LDA levels on a fine mesh in VASP (20 atoms): 152 s on 16 vCPUs (Intel Xeon).", "HSE06 single point in VASP, 2 runs (20 atoms): 311 to 935 s each on 32 vCPUs (AMD EPYC, Intel Xeon).", "dielectric-dependent hybrid single point in VASP (20 atoms): 443 s on 32 vCPUs (AMD EPYC)."]}